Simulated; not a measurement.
{"reaction": "GaMe2(NiPr2) → GaMe2(NHiPr) + propene", "what": "Loss of an alkene from NiPr2 in (diisopropylamido)dimethylgallium, in the gas", "ligands": {"Me": "methyl", "NiPr2": "diisopropylamido", "NHiPr": "isopropylamido"}, "about": "Each species is calculated as one uncharged molecule in vacuum, in its lowest form found, whatever its form in a real solid, liquid or vapour. Molecules are chosen to fill series, and some have never been made.", "series": ["Loss of an alkene from NiPr2 in MMe2(NiPr2), in the gas", "Loss of an alkene from X in GaMe2X, in the gas", "Loss of an alkene from NiPr2 in Ga(NiPr2)Z2, in the gas"], "method": {"program": "The DFT code, in Gaussian basis sets, with all electrons and scalar relativity (X2C).", "structures": "Shapes, conformers and spins were searched with the learned potential OrbMol-v2. The lowest few of each spin were then relaxed in PBE0-D3(BJ), which also gave the harmonic vibrations. That used x2c-TZVPPall on C and H, and the energies' basis on other atoms.", "energies": "Single points on those structures, each with a search for lower electronic states, in x2c-TZVPPall (quadruple zeta from K on) with added diffuse functions, and with no counterpoise correction. Open shells are unrestricted, and so is a singlet where that lowers it. Each species has the spin that is lowest in ωB97M-V, which is the main method. ωB97M(2) is a double hybrid.", "CCSD(T)": "On restricted Hartree–Fock orbitals, in x2c-TZVPPall, plus MP2's change on going to x2c-QZVPPall with added diffuse functions. Hf to Hg instead have cc-pwCVTZ-PP and cc-pwCVQZ-PP, with core potentials. The valence is correlated, with any shells just under it, and the rest is frozen. It isn't extrapolated to a complete basis.", "thermal_terms": "An ideal gas at 1 bar, of rigid rotors with PBE0-D3(BJ)'s unscaled harmonic vibrations. The entropy of modes under about 100 cm⁻¹ is damped by Grimme's formula. Only one conformer counts, so entropies and free energies of floppy molecules are rough. All the methods share these terms, and the spin–orbit shift.", "charges_and_bond_orders": "Intrinsic charges and spin populations come from the DFT code's own form of intrinsic atomic orbitals, and bond orders are Wiberg–Mayer indices in similar orbitals.", "spin_orbit_coupling": "Only degenerate radicals' first-order lowering is counted, from their PBE0 orbitals, or for a free atom from the DFT code's built-in PBE atom."}, "check_against_measurements": "This kind of step is unchecked, as the check had no such case. On 16 measured enthalpies of reductive elimination (of H2, CH4, SiH4 or a halogen, mostly from groups 13 and 14), ωB97M-V is off by a mean of 11 kJ/mol (3.7%), and passes the marks that were set beforehand.", "check_of_the_search": "Of 139 random reactions that were searched again, with 2.5 times the effort and other random starts, 0 of 263 species and 2 of 32 saddles came out over 4 kJ/mol lower. The largest fall in a barrier was 41 kJ/mol (13%). The reaction enthalpies moved by a mean of 0.1 kJ/mol (0.04%). That leaves out 1 whose repeat hadn't ended.", "products_less_reactants": {"enthalpy_at_298_K_kJ_per_mol": {"ωB97M-V": 61.9, "PBE0-D3(BJ)": 69.1, "r²SCAN-D4": 61.0, "ωB97M(2)": 64.2, "CCSD(T)": 61.6}, "agreement": "The 5 values agree on its sign. They span 8 kJ/mol, or 13% of ωB97M-V's.", "its_parts_kJ_per_mol": {"ωB97M-V electronic energy": 72.0, "spin–orbit shift": 0.0, "PBE0-D3(BJ) zero-point energy": -13.6, "heating to 298 K": 3.4}, "PBE0-D3(BJ)_entropy_at_298_K_J_per_mol_K": 201, "ωB97M-V_Gibbs_energy_at_1_bar_kJ_per_mol": {"298 K": 2, "500 K": -38, "700 K": -78}, "D3(BJ)_dispersion's_part_of_PBE0's_value_kJ_per_mol": 22.4}, "barrier": {"path": "One step, in the reactant's spin, in which a hydrogen moves from the alkyl group's second carbon to the ligand's donor atom, whose bond to that group breaks. No other mechanism was searched, and one may be faster.", "search": "It's the lowest found in 32 tries with the learned potential OrbMol-v2, refined in PBE0-D3(BJ). Only the potential's own saddle, which lies close by, was followed downhill to both sides.", "check_against_measurements": "This kind of step is unchecked, as the check had no such case. A check on 9 measured activation energies (of β-hydride elimination from alkyls of B, Al and Ga, and of the decay of SiH4, Si2H6 and GeH4) missed its marks, as only 5 gave a saddle in PBE0. With ωB97M-V added for such saddles, 9 of the same cases give one, and ωB97M-V is off by a mean of 10 kJ/mol (6.3%), and most on Si2H6, whose saddle lies under its products. Its changes between like molecules are 83% off, and too few are clear for a verdict.", "from_the_separate_reactants_to_the_saddle_without_tunnelling": {"enthalpy_at_298_K_kJ_per_mol": {"ωB97M-V": 272.7, "PBE0-D3(BJ)": 264.7, "r²SCAN-D4": 260.1, "ωB97M(2)": 277.0, "CCSD(T)": 276.7}, "agreement": "The 5 values agree on its sign. They span 17 kJ/mol, or 6% of ωB97M-V's.", "its_parts_kJ_per_mol": {"ωB97M-V electronic energy": 290.9, "spin–orbit shift": 0.0, "PBE0-D3(BJ) zero-point energy": -18.3, "heating to 298 K": 0.2}, "PBE0-D3(BJ)_entropy_at_298_K_J_per_mol_K": 7, "ωB97M-V_Gibbs_energy_at_1_bar_kJ_per_mol": {"298 K": 270, "500 K": 270, "700 K": 269}, "D3(BJ)_dispersion's_part_of_PBE0's_value_kJ_per_mol": -2.7}, "saddle_in_PBE0-D3(BJ)": {"imaginary_wavenumber_cm⁻¹": 1195, "breaking": [{"bond": "C–H", "length_Å": 1.663, "order": 0.33}, {"bond": "N–C", "length_Å": 1.545, "order": 0.87}], "forming": [{"bond": "N–H", "length_Å": 1.171, "order": 0.53}], "moving_hydrogen's_intrinsic_charge_e": 0.27, "centre's_intrinsic_charge_e": 0.94, "atoms_Å": "Ga 0.000 0.000 0.000; C -1.650 1.028 0.061; H -1.659 1.762 0.867; H -2.493 0.348 0.208; H -1.805 1.533 -0.894; C 1.335 -0.240 1.405; H 1.475 0.682 1.970; H 0.991 -1.006 2.105; H 2.293 -0.562 0.998; C 0.644 -0.197 -3.896; C 1.369 -0.248 -2.584; C 1.668 1.131 -2.032; N 0.266 -0.876 -1.703; C 0.228 -2.345 -1.751; C 1.367 -3.009 -0.999; C -1.121 -2.815 -1.239; H -0.373 -0.548 -2.627; H 0.881 -1.017 -4.574; H 0.740 0.756 -4.417; H 2.259 -0.881 -2.515; H 2.032 1.116 -0.995; H 2.442 1.617 -2.627; H 0.774 1.760 -2.103; H 0.299 -2.608 -2.814; H 2.340 -2.657 -1.341; H 1.298 -2.820 0.075; H 1.331 -4.090 -1.149; H -1.215 -3.898 -1.333; H -1.934 -2.347 -1.797; H -1.249 -2.571 -0.177"}}, "rates": {"method": "Transition-state theory for this one path, with no tunnelling or recrossing. It's capped where the step or its reverse would outrun the collisions of hard spheres 5 Å across. It's the forward rate alone, in the high-pressure limit, so a small molecule at a reactor's pressure can be far slower, and a surface far faster. The rates aren't checked against measurements, and an error of 10 kJ/mol changes one 8-fold at 300 °C. The methods share their entropies, whose error can be tenfold too, and isn't in the spread.", "200 °C": {"log10_of_the_rate_per_s": {"ωB97M-V": -16.8, "PBE0-D3(BJ)": -15.9, "r²SCAN-D4": -15.4, "ωB97M(2)": -17.3, "CCSD(T)": -17.2}, "spread_across_methods_in_powers_of_ten": 1.9, "in_ωB97M-V": {"set_by": "the saddle", "ΔH_kJ_per_mol": 273, "log10_of_the_prefactor_of_exp(−ΔH/RT)_per_s": 13.3}}, "300 °C": {"log10_of_the_rate_per_s": {"ωB97M-V": -11.5, "PBE0-D3(BJ)": -10.7, "r²SCAN-D4": -10.3, "ωB97M(2)": -11.9, "CCSD(T)": -11.8}, "spread_across_methods_in_powers_of_ten": 1.5, "in_ωB97M-V": {"set_by": "the saddle", "ΔH_kJ_per_mol": 273, "log10_of_the_prefactor_of_exp(−ΔH/RT)_per_s": 13.4}}, "400 °C": {"log10_of_the_rate_per_s": {"ωB97M-V": -7.7, "PBE0-D3(BJ)": -7.1, "r²SCAN-D4": -6.7, "ωB97M(2)": -8.1, "CCSD(T)": -8.0}, "spread_across_methods_in_powers_of_ten": 1.3, "in_ωB97M-V": {"set_by": "the saddle", "ΔH_kJ_per_mol": 273, "log10_of_the_prefactor_of_exp(−ΔH/RT)_per_s": 13.4}}}, "species": [{"species": "GaMe2(NiPr2)", "name": "(diisopropylamido)dimethylgallium", "formula": "C8H20GaN", "spin": "singlet", "starts_relaxed": {"by the learned potential": 32, "by DFT, until clearly higher": 2}, "in_PBE0-D3(BJ)": {"bonds_to_the_centre": [{"ligand": "Me", "count": 2, "distances_Å": {"Ga–C": 1.961}, "bond_order": 0.89, "relaxed_force_constant_N_per_m": 231, "ligand's_intrinsic_charge_e": -0.3}, {"ligand": "NiPr2", "count": 1, "distances_Å": {"Ga–N": 1.829}, "bond_order": 1.02, "relaxed_force_constant_N_per_m": 337, "ligand's_intrinsic_charge_e": -0.27}], "angles_degrees": {"C–Ga–C": [123], "C–Ga–N": [115, 122]}, "centre's_charge_e": {"intrinsic": 0.86, "Bader": 1.4}, "dipole_moment_D": 0.22, "highest_filled_level_eV": -5.95, "orbital_gap_eV": 5.63, "zero_point_energy_kJ_per_mol": 700.3, "entropy_at_298_K_J_per_mol_K": 509, "strongest_harmonic_infrared_bands_[cm⁻¹,km/mol]": [[774, 67], [1225, 164], [3047, 86], [3120, 126], [3127, 104]], "atoms_Å": "Ga 0.000 0.000 0.000; C -0.800 -1.018 1.473; H -1.566 -1.705 1.106; H -1.262 -0.348 2.199; H -0.047 -1.616 1.993; C -0.091 1.953 -0.116; H -0.206 2.388 0.878; H 0.788 2.393 -0.589; H -0.964 2.245 -0.706; C 0.548 0.391 -3.313; C 1.484 -0.463 -2.467; C 2.752 0.304 -2.106; N 0.817 -1.006 -1.291; C 0.820 -2.458 -1.168; C 0.022 -3.144 -2.274; C 2.226 -3.044 -1.064; H -0.334 -0.182 -3.602; H 1.047 0.742 -4.220; H 0.215 1.270 -2.757; H 1.791 -1.308 -3.093; H 3.438 -0.330 -1.543; H 3.267 0.664 -3.000; H 2.513 1.171 -1.486; H 0.313 -2.686 -0.225; H -1.000 -2.763 -2.297; H 0.467 -2.974 -3.257; H -0.015 -4.224 -2.113; H 2.182 -4.123 -0.899; H 2.769 -2.591 -0.233; H 2.801 -2.876 -1.977"}}, {"species": "GaMe2(NHiPr)", "name": "(isopropylamido)dimethylgallium", "formula": "C5H14GaN", "spin": "singlet", "starts_relaxed": {"by the learned potential": 32, "by DFT, until clearly higher": 3}, "in_PBE0-D3(BJ)": {"bonds_to_the_centre": [{"ligand": "Me", "count": 2, "distances_Å": {"Ga–C": 1.954}, "bond_order": 0.89, "relaxed_force_constant_N_per_m": 236, "ligand's_intrinsic_charge_e": -0.3}, {"ligand": "NHiPr", "count": 1, "distances_Å": {"Ga–N": 1.818}, "bond_order": 1.04, "relaxed_force_constant_N_per_m": 357, "ligand's_intrinsic_charge_e": -0.3}], "angles_degrees": {"C–Ga–C": [127], "C–Ga–N": [116, 117]}, "centre's_charge_e": {"intrinsic": 0.91, "Bader": 1.41}, "dipole_moment_D": 0.05, "highest_filled_level_eV": -6.41, "orbital_gap_eV": 6.04, "zero_point_energy_kJ_per_mol": 477.5, "entropy_at_298_K_J_per_mol_K": 445, "strongest_harmonic_infrared_bands_[cm⁻¹,km/mol]": [[496, 72], [772, 68], [1201, 94], [3112, 66], [3128, 76]], "atoms_Å": "Ga 0.000 0.000 0.000; C -0.995 0.551 -1.589; H -1.752 1.293 -1.330; H -1.516 -0.304 -2.027; H -0.339 0.977 -2.349; C -0.728 -0.709 1.672; H -0.316 -1.699 1.878; H -0.459 -0.062 2.510; H -1.815 -0.790 1.639; C 3.705 -1.299 0.495; C 2.777 -0.178 0.946; C 3.578 1.043 1.383; N 1.809 0.159 -0.076; H 3.131 -2.184 0.217; H 4.282 -0.984 -0.380; H 4.413 -1.574 1.280; H 2.213 -0.538 1.813; H 4.285 0.795 2.179; H 4.150 1.442 0.540; H 2.913 1.830 1.740; H 2.242 0.516 -0.915"}}, {"species": "propene", "name": "propene", "formula": "C3H6", "smiles": "C=CC", "spin": "singlet"}], "run_times": ["search over shapes, conformers and spins, with the learned potential OrbMol-v2, 3 runs (9 to 30 atoms): 18 to 417 s each on 4 vCPUs (AMD EPYC).", "PBE0-D3(BJ) relaxations and vibrations, in the DFT code (30 atoms): 288 s on 16 vCPUs (AMD EPYC).", "single points in four functionals, with PBE0's charges and bond orders, in the DFT code, 2 runs (30 atoms): 136 to 157 s each on 16 vCPUs (AMD EPYC).", "PBE0-D3(BJ) relaxations and vibrations, in the DFT code (21 atoms): 105 s on 8 vCPUs (AMD EPYC).", "single points in four functionals, with PBE0's charges and bond orders, in the DFT code (21 atoms): 89 s on 8 vCPUs (AMD EPYC).", "PBE0-D3(BJ) relaxations and vibrations, in the DFT code (9 atoms): 12 s on 4 vCPUs (AMD EPYC).", "single points in four functionals, with PBE0's charges and bond orders, in the DFT code (9 atoms): 27 s on 4 vCPUs (AMD EPYC).", "CCSD(T) in a triple-zeta basis, and MP2 in a quadruple-zeta one, in the DFT code, 2 runs (30 atoms): 37 to 50 s each on one H200.", "CCSD(T) in a triple-zeta basis, and MP2 in a quadruple-zeta one, in the DFT code (21 atoms): 368 s on 16 vCPUs (AMD EPYC).", "CCSD(T) in a triple-zeta basis, and MP2 in a quadruple-zeta one, in the DFT code (9 atoms): 7 s on 8 vCPUs (AMD EPYC).", "search for the saddle point, with the learned potential OrbMol-v2 (30 atoms): 1,260 s on 4 vCPUs (AMD EPYC).", "PBE0-D3(BJ) saddle search and vibrations, in the DFT code (30 atoms): 209 s on 16 vCPUs (AMD EPYC)."]}